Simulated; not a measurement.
{"formula": "Zr3TaTe8", "space_group": "R-3m", "property": "orbital make-up of the electronic states", "method": {"name": "r²SCAN+rVV10, with Löwdin's projections of the states", "program": "our DFT code", "known_error": "In our tests on 61 crystals, our DFT code and VASP agreed within 0.05 eV on a centre and 1 point on a share nine times in ten, but another choice of orbitals often changes a share by 10 to 60% of itself, and typically moves a centre by 0.1 eV, or by 0.3 for an early metal's d and 0.7 for a metal's p."}, "notes": ["Our DFT code projects the states on free atoms' orbitals, made orthogonal by Löwdin's method, and our own script averages over energy, so counts and shares are approximate.", "A shell's centre is the mean energy of the middle 80% of its filled states, over all its element's atoms, and its marks are the means around their 10% and 90% points. Its count includes its share of the bonds, so a formally empty shell has one too.", "Energies are from the Fermi level, and states are counted down to −17 eV. A shell may have gaps between its marks, so its centre is a mean and needn't be a level. Weight in a distant band can pull a mark far out, and the centre too.", "Densities of states are of both spins, and are converged to about 5%, except beside narrow peaks and in dips. Those at the Fermi level are averaged over about 0.1 eV, so beside a steep edge they take in its tail.", "The rest of the states lies in shells that aren't named, such as most elements' outer s, or in no orbital, as between the atoms. Most metals' empty p shells aren't projected on, so their neighbours' counts and shares take in part of that weight.", "These states are calculated without spin–orbit coupling, which would split Ta 5d and Te 5p."], "structure": {"cell": {"a": 7.801, "c": 20.985}, "sites": [["Zr", "9d", 0.5, 0, 0.5], ["Ta", "3b", 0, 0, 0.5], ["Te", "6c", 0, 0, 0.2532], ["Te", "18h", 0.1621, 0.8379, 0.5848]], "relaxed_in": "r²SCAN+rVV10", "starting_structure": "a calculated one from the Alexandria database"}, "values": {"filled_shells": {"Zr 4d": {"electrons_per_atom": 2.9, "centre_eV": null, "lower_mark_eV": null, "upper_mark_eV": -0.9}, "Ta 5d": {"electrons_per_atom": 3.9, "centre_eV": -2.96, "lower_mark_eV": null, "upper_mark_eV": -0.6}, "Te 5s": {"electrons_per_atom": 1.8, "centre_eV": -11.26, "lower_mark_eV": -11.9, "upper_mark_eV": -8.3}, "Te 5p": {"electrons_per_atom": 4.3, "centre_eV": -2.86, "lower_mark_eV": -4.5, "upper_mark_eV": -1.2}}, "states_at_the_fermi_level_per_eV_per_atom": 0.39, "mean_states_per_eV_per_atom_in_ranges_from_the_fermi_level": {"−1.5 to 0 eV": 0.42, "−0.3 to 0 eV": 0.31, "0 to 0.3 eV": 0.44, "0 to 1.5 eV": 0.57}, "shares_at_the_fermi_level_percent": {"Zr 4d": 39, "Te 5p": 29, "Ta 5d": 27, "Te 5s": 1, "the rest": 4}, "states_at_the_fermi_level_per_eV_per_atom_of_its_element": {"Zr 4d": 0.62, "Ta 5d": 1.26, "Te 5s": 0.007, "Te 5p": 0.17}}, "ground_state": {"method": "r²SCAN+rVV10", "program": "our DFT code", "energy_above_hull_meV_per_atom": 38, "magnetic_order": "none"}, "notes_on_the_results": {"notes": ["Part of Zr 4d lies far down, among the s bands, which pull its lower mark down to −7.6 eV, and can pull its centre too, which comes out at −2.84 eV, so neither is given as a value.", "Part of Ta 5d lies far down, among the s bands, which pull its lower mark down to −7.1 eV, so that isn't given as a value.", "Within 1.5 eV of the Fermi level the density of states, per eV and atom and averaged over about 0.1 eV, is highest (0.81) at +0.65 eV. It stays above half of that from +0.03 to +0.88 eV. Within 1.5 eV of the Fermi level it is lowest (0.21) at −0.55 eV.", "The remaining notes are on the crystal's structure and ground state.", "The crystal's relaxation began in space group C2/m with 12 atoms in the primitive cell, and ended within 0.03 Å of the higher symmetry of space group R-3m."]}, "run_times": {"this_property": ["Our DFT code, r²SCAN+rVV10 single point with density of states (12 atoms, 180 k-points, 1,440-point k-mesh for the density of states): 2.0 min on 16 vCPUs (AMD EPYC)."]}}